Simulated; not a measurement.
{"formula": "RbLuMnTe3", "space_group": "Cmcm", "property": "Bader charges", "method": {"name": "r²SCAN+rVV10, with Bader's analysis of the density", "program": "our DFT code", "known_error": "In our tests on over 100 crystals, our DFT code's and VASP's mean charges of an element differed by 0.01 e in the median, and by about 0.3 e at most, in perchlorates, where our DFT code's match a calculation with all the electrons."}, "notes": ["A Bader charge is not an oxidation state: in a salt it's usually smaller, and in an alloy it also counts how the atoms share the space.", "Our own script averages the atoms' charges, and gives any maximum of the density on a bond between two like atoms of a non-metal or metalloid to those atoms.", "The values leave out spin–orbit coupling.", "The remaining notes are on the crystal's structure and ground state.", "Without a U, the gap in r²SCAN+rVV10 of a compound with moments on an open d shell can be several times too narrow.", "With spin–orbit coupling a gap in r²SCAN+rVV10 is usually too narrow, so it needn't be nearer the real one than the gap without.", "r²SCAN+rVV10 can choose the wrong magnetic order, or give one to a crystal that really has none."], "caution": "The crystal's structure or ground state is in some doubt; see the notes after the results.", "values": {"mean_charges_e": {"Rb": 0.8, "Lu": 1.81, "Mn": 0.88, "Te": -1.16}, "mean_basin_volumes_Å3": {"Rb": 29.0, "Lu": 15.8, "Mn": 15.7, "Te": 46.5}}, "structure": {"cell": {"a": 4.354, "b": 15.993, "c": 11.491}, "sites": [["Rb", "4c", 0, 0.2527, 0.25], ["Lu", "4a", 0, 0, 0], ["Mn", "4c", 0, 0.5387, 0.25], ["Te", "4c", 0, 0.9355, 0.25], ["Te", "8f", 0, 0.3727, 0.5521]], "relaxed_in": "r²SCAN+rVV10", "starting_structure": "a calculated one, made by putting other elements into a structure from the Materials Project or the Crystallography Open Database and relaxing it with the learned potential PET-OMat"}, "ground_state": {"method": "r²SCAN+rVV10", "program": "our DFT code", "energy_above_hull_meV_per_atom": 0, "magnetic_order": "antiferromagnetic"}, "notes_on_the_results": {"notes": ["The remaining notes are on the crystal's structure and ground state.", "The ground state's band edges weren't searched for again with spin–orbit coupling, so its gap with that may be too wide."]}, "run_times": {"this_property": ["Our DFT code, r²SCAN+rVV10 single point with Bader charges (24 atoms, 60 k-points, spin-polarised): 88 s on 16 vCPUs (Intel Xeon)."]}}